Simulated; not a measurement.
{"formula": "SrPt2O4", "space_group": "P-1", "property": "electric field gradients and quadrupole couplings", "method": {"name": "r²SCAN", "program": "dft", "known_error": "In our tests on 74 crystals, none a known magnet or with a U, 83 quadrupole couplings lay typically 10% from the measured ones, but small ones can be far off, and in four salts with nearly degenerate d orbitals Fe's Mössbauer splittings were mostly 1.6 to 3 times too large."}, "notes": ["The gradients are for atoms at rest. Vzz is the tensor's principal value of largest size. A coupling is the size of eQVzz/h, for the isotope's tabulated quadrupole moment Q (Stone, IAEA, INDC(NDS)-0833, 2021). A site's number counts its element's sites in the structure's order.", "Spin–orbit coupling is left out, which can move the gradients at and beside Pt. In our tests it moved some heavy elements' by next to nothing, and Bi's in Bi₂Se₃ by over half.", "The gradients are those of the magnetic state, whose order, uneven filling of the orbitals or slight distortion can give a site a gradient or an asymmetry that the structure's symmetry forbids. Where it makes a site's atoms differ, the largest is given. An NQR line leaves out the hyperfine field of that order, which would split it.", "The remaining notes are on the crystal's structure and ground state.", "Without a U, r²SCAN can turn an insulating oxide or halide with moments into a metal.", "r²SCAN can give a metal moments that are too large, or that the real one lacks, and can choose the wrong order."], "caution": "Some of these results are doubtful; see the notes after them.", "values": {"sites": {"Sr": {"Vzz_1e21_V_per_m2": 8.95, "asymmetry": 0.55, "isotope": "87Sr", "quadrupole_coupling_size_MHz": 66.0, "highest_NQR_line_MHz": 10.7}, "Pt1": {"Vzz_1e21_V_per_m2": null}, "Pt2": {"Vzz_1e21_V_per_m2": null}, "Pt3": {"Vzz_1e21_V_per_m2": null}, "Pt4": {"Vzz_1e21_V_per_m2": null}, "O1": {"Vzz_1e21_V_per_m2": -13.0, "asymmetry": 0.51, "Vzz_axis": "at 88° to its shortest bond (to Pt)", "isotope": "17O", "quadrupole_coupling_size_MHz": 8.05, "highest_NQR_line_MHz": 2.31}, "O2": {"Vzz_1e21_V_per_m2": -9.71, "asymmetry": 0.17, "Vzz_axis": "at 67° to its shortest bond (to Pt)", "isotope": "17O", "quadrupole_coupling_size_MHz": 6.01, "highest_NQR_line_MHz": 1.79}, "O3": {"Vzz_1e21_V_per_m2": 7.83, "asymmetry": 0.35, "Vzz_axis": "at 28° to its shortest bond (to Pt)", "isotope": "17O", "quadrupole_coupling_size_MHz": 4.85, "highest_NQR_line_MHz": 1.42}, "O4": {"Vzz_1e21_V_per_m2": 10.9, "asymmetry": 0.78, "Vzz_axis": "at 36° to its shortest bond (to Pt)", "isotope": "17O", "quadrupole_coupling_size_MHz": 6.72, "highest_NQR_line_MHz": 1.84}}}, "structure": {"cell": {"a": 5.606, "b": 6.19, "c": 6.697, "alpha": 116.61, "beta": 95.93, "gamma": 109.68}, "sites": [["Sr", "2i", 0.3682, 0.7453, 0.6406], ["Pt", "1a", 0, 0, 0], ["Pt", "1b", 0, 0, 0.5], ["Pt", "1c", 0, 0.5, 0], ["Pt", "1e", 0.5, 0.5, 0], ["O", "2i", 0.037, 0.3727, 0.229], ["O", "2i", 0.138, 0.8983, 0.2226], ["O", "2i", 0.3525, 0.3144, 0.6553], ["O", "2i", 0.367, 0.1511, 0.9802]], "relaxed_in": "r²SCAN", "starting_structure": "a guess, made by putting other elements into another crystal's structure, and relaxing or resizing it with learned potentials"}, "ground_state": {"method": "r²SCAN", "program": "dft", "energy_above_hull_meV_per_atom": 0, "magnetic_order": "antiferromagnetic", "kind_of_order_is_decided_in_this_method": false}, "notes_on_the_results": {"notes": ["In 10²¹ V/m², Vzz comes out as −18.5 (asymmetry 0.77) at Pt1, +24.0 (asymmetry 0.38) at Pt2, −13.2 (asymmetry 0.85) at Pt3 and +23.7 (asymmetry 0.64) at Pt4. That isn't given as a value, since it's what is left of large parts that cancel, on which our codes have disagreed.", "By Löwdin's projections, O1's p orbital along the axis of Vzz holds 1.84 electrons, and the two across it 1.55 each on average; O2's p orbital along the axis of Vzz holds 1.77 electrons, and the two across it 1.56 each on average; O4's p orbital along the axis of Vzz holds 1.48 electrons, and the two across it 1.72 each on average. These counts move charge from anions to cations, so they compare only between sites with like neighbours, and to about 0.03 electron. In our tests such counts followed large changes of a gradient, but not always those of about 10%.", "At Sr, a coarser mesh of k-points may change the gradient by up to a quarter, or by 0.04 × 10²¹ V/m² where it is small.", "Where the asymmetry is near 1, Vzz's sign and axis say little.", "The remaining notes are on the crystal's structure and ground state.", "The magnetic order is undecided, since the lowest states are too close to rank with confidence.", "Spin–orbit coupling takes the ground state's density of states at the Fermi level from 0.20 to 0.26 per eV per atom.", "The moments vanish in a run with spin–orbit coupling, so the magnetic order that is given may exist only without it."]}, "run_times": {"this_property": ["r²SCAN single point with electric field gradients, 2 runs (28 atoms, spin-polarised): 1.9 min (140 k-points) and 3.3 min (288 k-points) on 16 vCPUs (AMD EPYC).", "r²SCAN single point (28 atoms, 288 k-points, spin-polarised): 4.6 min on 16 vCPUs (AMD EPYC).", "Together these used 2.6 vCPU-hours."]}}